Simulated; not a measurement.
{"formula": "Tl2AgFeF6", "space_group": "R-3", "property": "refractive index and optical absorption", "method": {"name": "r²SCAN+U by independent particles, moved to HSE06's gap, without excitons, local fields, phonons or spin–orbit coupling", "program": "dft", "known_error": "We have no test on magnets, and in our tests on 54 other crystals with direct gaps over 1.2 eV, it missed the refractive index measured below the gap by 3% on average."}, "notes": ["In a magnet one shift for all transitions is crude, and those within an ion's own shell, which colour many such crystals, are missing. Its magnetic order, with its orbitals, has less symmetry than the given structure, and so adds to any difference between polarisations. Domains, or warmth, would average that part out. If p, d or f levels of Tl form a band edge, spin–orbit coupling mixes them, which can brighten a weak or forbidden transition, though not one that parity forbids, and can shrink the spread between polarisations.", "Spin–orbit coupling, which is left out, narrows the band gap by an estimated 0.06 eV, and may move the onsets by as much.", "The onsets share the error of HSE06's gap. In our tests on 44 magnetic insulators of 3d metals, HSE06 missed the measured gap, mostly an edge of absorption, by 0.7 eV on average, and was usually too wide.", "The remaining notes are on the crystal's structure and ground state.", "In our tests on five chlorides and bromides, the gap in r²SCAN with a U was up to 1.5 eV too narrow. We have tested no fluoride, whose gap may be several eV too narrow.", "r²SCAN+U can choose the wrong magnetic order, or give one to a crystal that really has none."], "caution": "Some of these results are doubtful; see the notes after them.", "values": {"refractive_index_at_long_wavelengths": 1.81, "electronic_permittivity": 3.26, "refractive_index_at_589_nm": 1.85, "refractive_index_at_589_nm_by_polarisation": {"across c": 1.84, "along c": 1.86}, "birefringence_at_long_wavelengths": 0.012, "birefringence_at_589_nm": 0.013, "abbe_number": 27, "onset_of_direct_absorption_at_1_per_μm_eV": 3.87, "onset_above_band_gap_eV": 0.27, "onset_of_direct_absorption_at_10_per_μm_eV": 4.68, "direct_absorption_at_589_nm_per_μm": 0, "efficiency_of_an_ideal_solar_cell_0.5_μm_thick_by_direct_absorption_percent": 0.2}, "structure": {"cell": {"a": 6.222, "c": 14.439}, "sites": [["Tl", "6c", 0, 0, 0.2494], ["Ag", "3a", 0, 0, 0], ["Fe", "3b", 0, 0, 0.5], ["F", "18f", 0.0442, 0.4778, 0.245]], "relaxed_in": "r²SCAN+U (U = 2.5 eV on Fe)", "starting_structure": "a calculated one from the Open Quantum Materials Database"}, "ground_state": {"method": "r²SCAN+U", "program": "dft", "energy_above_hull_meV_per_atom": 0, "magnetic_order": "antiferromagnetic"}, "notes_on_the_results": {"notes": ["Every transition is moved up by 1.37 eV, which makes the least direct gap 3.60 eV, as in HSE06. That is also its band gap.", "The transition across r²SCAN+U's least direct gap is forbidden or nearly so: its Kane energy 2|p|²/m is under 0.01 eV. No transition at that point up to 3.0 eV higher has a mean Kane energy of 1 eV.", "Some polarisation reaches 1 per μm at 3.80 eV, and at 3.94 eV all of them do, a spread of 0.15 eV. By axis, it is first reached at 3.85 eV across c and 3.89 eV along c.", "Up to 11 eV, the mean ε₂, smoothed by 0.1 eV, has 5 peaks, of which the lowest in energy and the most prominent are 0.25 at 4.0 eV, 2.9 at 4.8 eV, 4.4 at 7.4 eV and 4.4 at 9.6 eV.", "The order of its spins splits polarisations that the given structure makes alike, so the spread of the onsets is unsure, and the birefringence may owe something to that order."]}, "run_times": {"this_property": ["HSE06 single point with band energies (20 atoms, 24 k-points, bands at 7 k-points, spin-polarised): 1.7 min on 16 vCPUs (Intel Xeon).", "r²SCAN+U single point with independent-particle optics (20 atoms, 108 k-points, 180 bands, k·p interpolation between the k-points, spin-polarised): 4.0 min on 16 vCPUs (Intel Xeon).", "r²SCAN+U single point with independent-particle optics (20 atoms, 108 k-points, 1 k-point for the optics, 40 empty bands, spin-polarised): 67 s on 16 vCPUs (Intel Xeon).", "Together these used 1.8 vCPU-hours."]}}